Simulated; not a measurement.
{"formula": "Bi3AlO6", "space_group": "Cmc2_1", "property": "infrared spectrum", "method": {"name": "r²SCAN, from the harmonic vibrations at Γ and the Born charges", "program": "dft", "known_error": "In our tests of r²SCAN on 200 measured infrared and Raman lines of 41 crystals, half of the frequencies were within 1.6% and nine in ten within 7%, soft ones worst, but no intensity was compared with a measurement."}, "notes": ["By symmetry, the optical modes are 13A2, seen in Raman spectra alone; and 16A1 + 12B1 + 16B2, seen in both Raman and infrared spectra.", "Only a few kinds of bond are examined in naming a mode's motion, so it may also stretch others.", "The lines are at their harmonic, transverse frequencies, and a negative one is imaginary. Stability away from Γ wasn't calculated. Intensities are areas, averaged over directions and for a mole of the formula as it's written. A relative one has the largest as 100, and is null where symmetry forbids the line. Brackets give the direction of the field that is absorbed. Only the main shares of the kinetic energy are given.", "r²SCAN can greatly overstate the polar distortion of a salt of Pb or Bi, and the frequencies and the static permittivity may then be well off.", "The values leave out spin–orbit coupling.", "The remaining notes are on the crystal's structure and ground state.", "With spin–orbit coupling a gap in r²SCAN is usually too narrow, so it needn't be nearer the real one than the gap without."], "caution": "Some of these results are doubtful; see the notes after them.", "values": {"infrared_active_lines": 44, "strongest_line_cm-1": null, "as_calculated_for_the_unstable_structure": {"strongest_line_cm-1": 175, "its_intensity_km_per_mol": 1014, "total_intensity_km_per_mol": 10594, "highest_polar_longitudinal_frequency_cm-1": 796, "lines": [{"frequency_cm-1": -121, "symmetry": "B1 (∥ a)", "relative_intensity": 43, "raman_active": true, "kinetic_energy": "O 79%, Bi 17%", "motion": "turns AlO₄ groups"}, {"frequency_cm-1": -20, "symmetry": "B2 (∥ b)", "relative_intensity": 35, "raman_active": true, "kinetic_energy": "Bi 48%, O 45%", "motion": "stretches Bi–O"}, {"frequency_cm-1": -19, "symmetry": "A2", "relative_intensity": null, "raman_active": true, "kinetic_energy": "Bi 89%"}, {"frequency_cm-1": 50, "symmetry": "A1 (∥ c)", "relative_intensity": 5, "raman_active": true, "kinetic_energy": "Bi 80%, O 17%"}, {"frequency_cm-1": 65, "symmetry": "A2", "relative_intensity": null, "raman_active": true, "kinetic_energy": "Bi 98%"}, {"frequency_cm-1": 73, "symmetry": "B1 (∥ a)", "relative_intensity": 10, "raman_active": true, "kinetic_energy": "Bi 88%"}, {"frequency_cm-1": 74, "symmetry": "A1 (∥ c)", "relative_intensity": 4, "raman_active": true, "kinetic_energy": "Bi 96%"}, {"frequency_cm-1": 79, "symmetry": "B1 (∥ a)", "relative_intensity": 11, "raman_active": true, "kinetic_energy": "Bi 85%"}, {"frequency_cm-1": 80, "symmetry": "B2 (∥ b)", "relative_intensity": 27, "raman_active": true, "kinetic_energy": "Bi 79%, O 16%"}, {"frequency_cm-1": 90, "symmetry": "A2", "relative_intensity": null, "raman_active": true, "kinetic_energy": "Bi 88%"}, {"frequency_cm-1": 100, "symmetry": "B2 (∥ b)", "relative_intensity": 6, "raman_active": true, "kinetic_energy": "Bi 73%, O 24%"}, {"frequency_cm-1": 104, "symmetry": "A1 (∥ c)", "relative_intensity": 0, "raman_active": true, "kinetic_energy": "Bi 63%, O 25%"}, {"frequency_cm-1": 109, "symmetry": "A2", "relative_intensity": null, "raman_active": true, "kinetic_energy": "Bi 95%"}, {"frequency_cm-1": 109, "symmetry": "B1 (∥ a)", "relative_intensity": 50, "raman_active": true, "kinetic_energy": "O 62%, Bi 38%"}, {"frequency_cm-1": 110, "symmetry": "B2 (∥ b)", "relative_intensity": 35, "raman_active": true, "kinetic_energy": "Bi 65%, O 27%"}, {"frequency_cm-1": 130, "symmetry": "A1 (∥ c)", "relative_intensity": 0, "raman_active": true, "kinetic_energy": "Bi 55%, O 41%"}, {"frequency_cm-1": 138, "symmetry": "B2 (∥ b)", "relative_intensity": 0, "raman_active": true, "kinetic_energy": "Bi 87%"}, {"frequency_cm-1": 141, "symmetry": "A2", "relative_intensity": null, "raman_active": true, "kinetic_energy": "O 85%", "motion": "turns AlO₄ groups"}, {"frequency_cm-1": 151, "symmetry": "A1 (∥ c)", "relative_intensity": 35, "raman_active": true, "kinetic_energy": "Bi 61%, O 37%"}, {"frequency_cm-1": 153, "symmetry": "B1 (∥ a)", "relative_intensity": 34, "raman_active": true, "kinetic_energy": "Bi 53%, O 45%"}, {"frequency_cm-1": 175, "symmetry": "A1 (∥ c)", "relative_intensity": 100, "raman_active": true, "kinetic_energy": "O 56%, Bi 31%", "motion": "shifts AlO₄ groups"}, {"frequency_cm-1": 184, "symmetry": "B2 (∥ b)", "relative_intensity": 41, "raman_active": true, "kinetic_energy": "O 51%, Bi 44%"}, {"frequency_cm-1": 185, "symmetry": "A2", "relative_intensity": null, "raman_active": true, "kinetic_energy": "O 81%"}, {"frequency_cm-1": 195, "symmetry": "B1 (∥ a)", "relative_intensity": 29, "raman_active": true, "kinetic_energy": "O 72%, Bi 21%", "motion": "stretches Bi–O"}, {"frequency_cm-1": 222, "symmetry": "A2", "relative_intensity": null, "raman_active": true, "kinetic_energy": "O 94%", "motion": "stretches Bi–O"}, {"frequency_cm-1": 227, "symmetry": "A1 (∥ c)", "relative_intensity": 6, "raman_active": true, "kinetic_energy": "O 85%"}, {"frequency_cm-1": 235, "symmetry": "A2", "relative_intensity": null, "raman_active": true, "kinetic_energy": "O 95%", "motion": "stretches Bi–O"}, {"frequency_cm-1": 236, "symmetry": "B1 (∥ a)", "relative_intensity": 0, "raman_active": true, "kinetic_energy": "O 93%", "motion": "turns AlO₄ groups"}, {"frequency_cm-1": 237, "symmetry": "B2 (∥ b)", "relative_intensity": 0, "raman_active": true, "kinetic_energy": "O 97%", "motion": "bends AlO₄ groups"}, {"frequency_cm-1": 242, "symmetry": "A1 (∥ c)", "relative_intensity": 26, "raman_active": true, "kinetic_energy": "O 87%", "motion": "turns AlO₄ groups"}, {"frequency_cm-1": 249, "symmetry": "A1 (∥ c)", "relative_intensity": 0, "raman_active": true, "kinetic_energy": "O 87%"}, {"frequency_cm-1": 263, "symmetry": "B2 (∥ b)", "relative_intensity": 44, "raman_active": true, "kinetic_energy": "O 82%"}, {"frequency_cm-1": 279, "symmetry": "A2", "relative_intensity": null, "raman_active": true, "kinetic_energy": "O 82%, Al 16%"}, {"frequency_cm-1": 289, "symmetry": "A1 (∥ c)", "relative_intensity": 3, "raman_active": true, "kinetic_energy": "O 88%", "motion": "stretches Bi–O"}, {"frequency_cm-1": 292, "symmetry": "B2 (∥ b)", "relative_intensity": 1, "raman_active": true, "kinetic_energy": "O 79%"}, {"frequency_cm-1": 322, "symmetry": "B1 (∥ a)", "relative_intensity": 16, "raman_active": true, "kinetic_energy": "O 95%", "motion": "stretches Bi–O"}, {"frequency_cm-1": 342, "symmetry": "B2 (∥ b)", "relative_intensity": 58, "raman_active": true, "kinetic_energy": "O 69%, Al 29%"}, {"frequency_cm-1": 344, "symmetry": "A2", "relative_intensity": null, "raman_active": true, "kinetic_energy": "O 99%", "motion": "bends AlO₄ groups"}, {"frequency_cm-1": 359, "symmetry": "A1 (∥ c)", "relative_intensity": 35, "raman_active": true, "kinetic_energy": "O 78%, Al 21%", "motion": "bends AlO₄ groups"}, {"frequency_cm-1": 368, "symmetry": "B1 (∥ a)", "relative_intensity": 28, "raman_active": true, "kinetic_energy": "O 74%, Al 23%", "motion": "bends AlO₄ groups"}, {"frequency_cm-1": 401, "symmetry": "A2", "relative_intensity": null, "raman_active": true, "kinetic_energy": "O 80%, Al 18%", "motion": "bends AlO₄ groups"}, {"frequency_cm-1": 412, "symmetry": "B1 (∥ a)", "relative_intensity": 74, "raman_active": true, "kinetic_energy": "O 93%", "motion": "stretches Bi–O"}, {"frequency_cm-1": 422, "symmetry": "B2 (∥ b)", "relative_intensity": 0, "raman_active": true, "kinetic_energy": "O 84%", "motion": "bends AlO₄ groups"}, {"frequency_cm-1": 432, "symmetry": "A1 (∥ c)", "relative_intensity": 34, "raman_active": true, "kinetic_energy": "O 75%, Al 25%", "motion": "bends AlO₄ groups"}, {"frequency_cm-1": 479, "symmetry": "B2 (∥ b)", "relative_intensity": 8, "raman_active": true, "kinetic_energy": "O 93%", "motion": "bends AlO₄ groups"}, {"frequency_cm-1": 506, "symmetry": "B1 (∥ a)", "relative_intensity": 13, "raman_active": true, "kinetic_energy": "O 88%", "motion": "stretches Bi–O"}, {"frequency_cm-1": 521, "symmetry": "A2", "relative_intensity": null, "raman_active": true, "kinetic_energy": "O 98%", "motion": "stretches Bi–O"}, {"frequency_cm-1": 549, "symmetry": "A1 (∥ c)", "relative_intensity": 26, "raman_active": true, "kinetic_energy": "O 97%", "motion": "stretches Bi–O"}, {"frequency_cm-1": 565, "symmetry": "B2 (∥ b)", "relative_intensity": 0, "raman_active": true, "kinetic_energy": "O 94%", "motion": "stretches Bi–O"}, {"frequency_cm-1": 626, "symmetry": "A1 (∥ c)", "relative_intensity": 3, "raman_active": true, "kinetic_energy": "O 63%, Al 37%", "motion": "stretches Al–O antisymmetrically"}, {"frequency_cm-1": 642, "symmetry": "B2 (∥ b)", "relative_intensity": 44, "raman_active": true, "kinetic_energy": "O 65%, Al 35%", "motion": "stretches Al–O antisymmetrically"}, {"frequency_cm-1": 654, "symmetry": "B1 (∥ a)", "relative_intensity": 70, "raman_active": true, "kinetic_energy": "O 64%, Al 36%", "motion": "stretches Al–O antisymmetrically"}, {"frequency_cm-1": 660, "symmetry": "A1 (∥ c)", "relative_intensity": 7, "raman_active": true, "kinetic_energy": "O 95%", "motion": "stretches Al–O"}, {"frequency_cm-1": 668, "symmetry": "B2 (∥ b)", "relative_intensity": 0, "raman_active": true, "kinetic_energy": "O 98%", "motion": "stretches Al–O symmetrically"}, {"frequency_cm-1": 672, "symmetry": "A2", "relative_intensity": null, "raman_active": true, "kinetic_energy": "O 58%, Al 42%", "motion": "stretches Al–O antisymmetrically"}, {"frequency_cm-1": 748, "symmetry": "B2 (∥ b)", "relative_intensity": 13, "raman_active": true, "kinetic_energy": "O 52%, Al 48%", "motion": "stretches Al–O antisymmetrically"}, {"frequency_cm-1": 752, "symmetry": "A1 (∥ c)", "relative_intensity": 70, "raman_active": true, "kinetic_energy": "O 52%, Al 48%", "motion": "stretches Al–O antisymmetrically"}]}}, "structure": {"cell": {"a": 9.379, "b": 11.699, "c": 5.453}, "sites": [["Bi", "4a", 0, 0.1037, 0], ["Bi", "8b", 0.1919, 0.3851, -0.0128], ["Al", "4a", 0, 0.3031, 0.5456], ["O", "4a", 0, 0.2757, 0.2301], ["O", "4a", 0, 0.4387, 0.6906], ["O", "8b", 0.1574, 0.246, 0.6874], ["O", "8b", 0.1538, 0.028, 0.2507]], "relaxed_in": "r²SCAN", "starting_structure": "a calculated one from the Alexandria database"}, "ground_state": {"method": "r²SCAN", "program": "dft", "energy_above_hull_meV_per_atom": 85, "magnetic_order": "none"}, "notes_on_the_results": {"notes": ["No line or strength counts as a value, since the structure is unstable.", "The Born charges, as means over directions and each element's atoms, are 4.64 for Bi, 2.54 for Al and −2.74 for O. A line's dipole needn't follow from the mean Born charges, since their principal values run from 1.95 to 3.20 for Al and from −4.10 to −1.84 for O.", "An imaginary frequency means that in r²SCAN the crystal would distort along that vibration. Moving the atoms along the vibration at 121i cm⁻¹ would lower the space group to Cc.", "The remaining notes are on the crystal's structure and ground state.", "Without spin–orbit coupling, a wide gap in r²SCAN of an oxide of Bi is typically within about 10% of the measured edge of absorption."]}, "run_times": {"this_property": ["r²SCAN DFPT Γ-point phonons, permittivity and Born charges with their ground state (20 atoms, 32 k-points, further k-points of its own for the field's response): 60 s on 16 vCPUs (AMD EPYC)."]}}